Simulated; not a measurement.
{"title": "H₂O breaking the last Sn–O back bond of (*O)SnF₃, on α-cristobalite SiO₂(101) with 4.9 single silanols per nm² (after 2 HF)", "sort": "cleavage of the last back bond", "process": "chemical etching, by neutral molecules or atoms in a vacuum, with no ions, light or solvent", "equation": "(*O)SnF₃ + H₂O(g) → *OH + SnF₃(OH)(g)", "notation": "A star marks an atom that is bound to the rest of the solid, a dot a dangling bond, and (g) one molecule or atom in the gas.", "surface": "α-cristobalite SiO₂(101) with 4.9 single silanols per nm². Sn took the place of the reacting Si atom. On the reacting Sn atom, F took the place of OH. The surface had already been through (*O)₃SnF + HF(g) → (*O)₂SnF₂···*OH. Then came (*O)₂SnF₂ + HF(g) → (*O)SnF₃···*OH. Each earlier step gave the lowest such product that a search found, whatever its barrier. The reacting atom also has a dative bond to *OH, which the step's equation leaves out. The reacting atom also has a dative bond to *OH, which the step's equation leaves out.", "molecules": ["H₂O, water"], "series": [{"series": "A molecule breaks one of a surface atom's bonds (the proton's relay: none; the surface: α-cristobalite SiO₂(101) with 4.9 single silanols per nm²; the site: 1; the bond: to *O (a back bond); the atom's end groups: F₃; the atom's bonds to the solid: 1; the earlier steps: 2 × HF; the reacting element: Sn)", "what_changes": "the etchant", "here": "H₂O"}, {"series": "A molecule breaks one of a surface atom's bonds (the etchant: H₂O; the proton's relay: none; the surface: α-cristobalite SiO₂(101) with 4.9 single silanols per nm²; the site: 1; the bond: to *O (a back bond); the atom's end groups: F₃; the atom's bonds to the solid: 1; the earlier steps: 2 × HF)", "what_changes": "the reacting element", "here": "Sn"}, {"series": "A molecule breaks one of a surface atom's bonds (the etchant: H₂O; the proton's relay: none; the surface: α-cristobalite SiO₂(101) with 4.9 single silanols per nm²; the site: 1; the atom's end groups at first: F; the reacting element: Sn; the kind of bond: one to the solid; the earlier steps' gas: HF)", "what_changes": "the number of earlier steps on that atom", "here": "2, (*O)SnF₃, bond to *O (a back bond)"}], "method": {"slab": "The slab was cut from the bulk crystal, with two sheets of tetrahedra. Its lowest layers are held at the bulk's places, and their cut bonds are capped with H. Its top was annealed with the learned potential PET-MAD-S 1.6, and r²SCAN+rVV10 then chose among several forms. For this record DFT relaxed all but the 40 held atoms of the slab's 115 (SnSi₃₁H₁₇O₆₃F₃), in a periodic cell of 12.86 by 12.86 Å at 99° (1.63 nm²) that is 25 Å high. The cell's sides and the held atoms' places were set beforehand, with our DFT code, another plane-wave PAW code.", "dft": "Plane-wave PAW DFT in VASP 6.6.1, with a cutoff of 500 eV, the Γ point alone, Gaussian smearing of 0.01 eV and a dipole correction. Each gas is one molecule in a box, at the same cutoff. The PAW datasets are VASP's F_GW_new, H_GW, O_GW_new, Si and Sn_d, whose projectors are applied in real space on slabs. Structures were converged on r²SCAN+rVV10's own forces, to 0.03 eV/Å unless a doubt says otherwise, by our optimiser, in which a learned potential only chooses the next point. Each energy is then a single point from a fresh start, with its total moment held at a whole number. Where a closed shell on a slab had orbitals that polarise easily, or a narrow gap, a start with opposed moments was tried too, and a triplet if that won, if the gap was narrow or, in r²SCAN+rVV10, if one atom had filled and empty levels close together. A molecule with a small gap was tried at other total moments. Other methods began from r²SCAN+rVV10's moments, and on a slab kept an open shell's total. The lowest state is given, and that search can miss a lower one. The values in HSE06-D3(BJ), rev-vdW-DF2 and RPBE are such single points on r²SCAN+rVV10's structures, and not those methods' own minima or saddles. RPBE has no dispersion term, so can put a state that dispersion binds, as it does a large adsorbed molecule, far too high. Short launches in RPBE start each run, seed its spins, and print the charges of r²SCAN+rVV10's orbitals, which they then hold still. Their energies and forces, of which VASP can warn, aren't used. HSE06's exact exchange is on VASP's coarser grid (PRECFOCK = Fast), which by an estimate puts about 1% of such cases off by 0.02 to 0.05 eV, or over 10% of a small value.", "search": "Paths were searched with the potential PET-MAD (PET-MAD-S 1.6, learned from r²SCAN without spin), with D3(BJ) added. From 1 choice of reacting atoms it relaxed 169 poses with the bonds half made, tried to climb from 20 of them to saddles, and drove the bonds from 16 other starts, and found 30 paths, repeats included. 5 of the lowest paths were then tried in DFT. The record gives one that runs downhill from the gas if there is one, and otherwise the lowest, preferring those without side reactions. Each saddle has a negative curvature in DFT, and was followed down on both sides. A lower path, or another reaction altogether, may exist. Any barrier between the gas and the path's start wasn't searched for in DFT. Beside those counts, a second search from 34 new starts, with another learned potential, offered DFT two further paths. The path that is given came from it. The lowest product was also sought by a second search, from new starts.", "clusters": "A value “on a cluster” is the slab's in HSE06-D3(BJ), plus the named method's less HSE06-D3(BJ)'s on H13F3O4Si3Sn, which is cut from each structure around the reacting atoms, with H on its 9 cut bonds. A gas is its own cluster. Those runs are PySCF's, all-electron and scalar-relativistic (X2C), with density fitting and no counterpoise correction. The functionals are in x2c-TZVPPall with added diffuse functions, and the VV10 and rVV10 terms are evaluated on densities that were converged without them. Whatever the cluster leaves out, such as most of a molecule's binding by dispersion, stays the hybrid's. As a test of the cut, the change from r²SCAN+rVV10 to HSE06-D3(BJ) in the barrier differs by 0.04 eV between cluster and slab, or 4% of that value. In six steps of deposition, ωB97M-V's values on a cluster lay a mean 0.07 eV (6%) from its values on the whole slab in our DFT code, mostly binding more, and 0.19 eV (25%) for one adsorption.", "zero_point_terms": "They are harmonic, from the vibrations of 15 atoms at and around the reacting bonds, with all the others held. DFT's are from central differences of 0.03 Å, which soften the turning of an X–H, so that a free H₂'s or HF's reads up to about 200i cm⁻¹. "}, "known_errors": ["Where 17 saddles from the same search were set against experiments, mostly for small molecules on silicon and metals, r²SCAN+rVV10's energy from the gas was off by 0.38 eV on average (70% of their mean size), and too low in 16. Against seven measured activation energies of eliminations from silanes, halodisilanes and germanes in the gas, r²SCAN+rVV10 with zero-point terms was off by 0.18 eV on average (8%), and missed our mark on the changes between like reactions (0.28 eV off, or about 100% of their mean size). On those molecules ωB97M-V (7%) and CCSD(T) (5%) met our marks. The highest step of one atom's removal didn't predict the measured activation energies of eight whole etches of Si and SiO₂, and missed our mark. Three of those, all by halogens or their atoms, had a stage for which no path to a stable product was found, and the other five were off by 0.8 eV on average (about 80%). These checks, and any counts of repeated searches, are from calculations in our DFT code, another code. The quickest 26 of 28 steps that were searched afresh in both codes had the same sort of outcome, though in one a search found only a part of the path. Their r²SCAN+rVV10 barriers and other energies differed by a mean 0.018 eV (under 2%), and by at most 0.05 eV but for two reaction energies (0.13 and 0.28 eV), whose searches probably found different products. The other 2 weren't compared.", "In a random 44 steps with a whole barrier, a harder search from another seed moved that by a mean 0.04 eV (3%), and lowered no highest saddle by over 0.05 eV, but in two it found only a barrier 0.3 or 0.5 eV (5 or 48%) higher. Of eight with a partial or stray path, it lowered one by 1.05 eV (75% of those barriers' mean). Of 11 with no barrier, it gave a saddle in one. ", "Energies are electronic ones, extrapolated to no smearing, with no zero-point, thermal or entropy terms and no spin–orbit coupling. They hold for this slab and coverage, and the slab's size wasn't varied for this case.", "A surface that earlier steps prepared may not be in its lowest form. "], "doubts": ["Some of these results are doubtful; see the notes after them."], "reacting_bonds": {"mechanism_searched": "The reacting Sn atom gains OH, and the O atom from which it parts gains H.", "site_and_mechanism": "directly", "bonds_to_form": ["Sn81–O116", "O78–H117"], "bonds_to_break": ["O116–H117", "Sn81–O78"], "bonds_free_to_break_or_stay": ["Sn81–O57", "Sn81–O85"]}, "outcome": "Three saddles were found on the path. The step's largest rise is from the adsorbed complex to the products apart.", "values": [{"quantity": "barrier", "definition": "The energy of saddle 2 less that of the adsorbed complex. It's the path's largest rise from a minimum to a later saddle. The path itself starts 0.46 eV above the latter, and no barrier between those two was calculated. Each method takes its own largest such value, among the sound states that it calculated, so in RPBE it's from the adsorbed complex to saddle 1; and in ωB97M-V on a cluster it's from the adsorbed complex to saddle 3.", "eV": {"r²SCAN+rVV10": 0.94, "HSE06-D3(BJ)": 0.82, "rev-vdW-DF2": 0.81, "RPBE": 0.61, "ωB97M-V on a cluster": 0.98}, "agreement": "The slab's 3 methods with dispersion span 0.13 eV, or 14% of r²SCAN+rVV10's value.", "zero_point_term_to_add_eV": {"r²SCAN+rVV10": -0.02}}, {"quantity": "saddle's energy from the gas", "definition": "The energy of saddle 2 less that of the reactants apart. It's negative where the saddle lies below the gas's level. Each method takes its own largest such value, among the sound states that it calculated, so in RPBE it's from the reactants apart to saddle 1; and in ωB97M-V on a cluster it's from the reactants apart to saddle 3.", "eV": {"r²SCAN+rVV10": -0.11, "HSE06-D3(BJ)": -0.12, "rev-vdW-DF2": -0.17, "RPBE": -0.02, "ωB97M-V on a cluster": 0.08}, "agreement": "The slab's 3 methods with dispersion agree on the sign, and span 0.06 eV, or 55% of r²SCAN+rVV10's value. ωB97M-V on a cluster has the opposite sign to r²SCAN+rVV10.", "zero_point_term_to_add_eV": {"r²SCAN+rVV10": 0.11}}, {"quantity": "reverse barrier", "definition": "The energy of saddle 2 less that of intermediate 4. It's the largest such rise on the way back from the path's end. Each method takes its own largest such value, among the sound states that it calculated, so in RPBE it's from intermediate 4 to saddle 1.", "eV": {"r²SCAN+rVV10": 0.49, "HSE06-D3(BJ)": 0.53, "rev-vdW-DF2": 0.53, "RPBE": 0.75, "ωB97M-V on a cluster": 0.46}, "agreement": "The slab's 3 methods with dispersion span 0.04 eV, or 8% of r²SCAN+rVV10's value.", "zero_point_term_to_add_eV": {"r²SCAN+rVV10": 0.01}}, {"quantity": "largest rise", "definition": "Each method's own largest rise from one state to a later one, between the reactants and the products, among the states that it calculated. In r²SCAN+rVV10 it's from the adsorbed complex to the products apart. In r²SCAN+rVV10 its surface after the step lies 0.22 eV above the lowest product found, so a better way to the gas may need up to that much less.", "eV": {"r²SCAN+rVV10": 2.51, "HSE06-D3(BJ)": 2.27, "rev-vdW-DF2": 2.11, "RPBE": 0.94, "ωB97M-V on a cluster": 2.37}, "agreement": "The slab's 3 methods with dispersion span 0.40 eV, or 16% of r²SCAN+rVV10's value.", "zero_point_term_to_add_eV": {"r²SCAN+rVV10": -0.11}}, {"quantity": "adsorption energy", "definition": "The energy of the adsorbed complex less that of the reactants apart. It's negative where the gas binds, before it reacts. Only places near the reacting sites were searched.", "eV": {"r²SCAN+rVV10": -1.05, "HSE06-D3(BJ)": -0.94, "rev-vdW-DF2": -0.98, "RPBE": -0.62, "ωB97M-V on a cluster": -0.91}, "agreement": "The slab's 3 methods with dispersion agree on the sign, and span 0.11 eV, or 10% of r²SCAN+rVV10's value. RPBE, without dispersion, has the same sign as r²SCAN+rVV10.", "zero_point_term_to_add_eV": {"r²SCAN+rVV10": 0.13}}, {"quantity": "reaction energy", "definition": "The energy of the products apart less that of the reactants apart. It's negative where the step releases energy. The surface after was relaxed from this path's end, and may not be in its lowest form.", "eV": {"r²SCAN+rVV10": 1.47, "HSE06-D3(BJ)": 1.33, "rev-vdW-DF2": 1.13, "RPBE": 0.18, "ωB97M-V on a cluster": 1.47}, "agreement": "The slab's 3 methods with dispersion agree on the sign, and span 0.34 eV, or 23% of r²SCAN+rVV10's value. RPBE, without dispersion, has the same sign as r²SCAN+rVV10.", "zero_point_term_to_add_eV": {"r²SCAN+rVV10": 0.02}}, {"quantity": "reaction energy to the lowest product found", "definition": "The same equation's energy, to the lowest product of a separate search over sites and conformers, which a learned potential proposed and DFT relaxed. No path to that product was calculated. This case's series take this value. Its route or site: directly. In it O57 is bonded to H115 and Si53; O78 is bonded to H117 and Si54; O85 is bonded to H113 and Si61; H117 is bonded to O78.", "eV": {"r²SCAN+rVV10": 1.24, "HSE06-D3(BJ)": 1.13, "rev-vdW-DF2": 0.9, "RPBE": 0.02}, "agreement": "The slab's 3 methods with dispersion agree on the sign, and span 0.34 eV, or 27% of r²SCAN+rVV10's value."}, {"quantity": "reaction energy before anything leaves", "definition": "The energy of the path's end less that of the reactants apart.", "eV": {"r²SCAN+rVV10": -0.34, "HSE06-D3(BJ)": -0.35, "rev-vdW-DF2": -0.42, "RPBE": -0.48, "ωB97M-V on a cluster": -0.27}, "agreement": "The slab's 3 methods with dispersion agree on the sign, and span 0.08 eV, or 24% of r²SCAN+rVV10's value. RPBE, without dispersion, has the same sign as r²SCAN+rVV10.", "zero_point_term_to_add_eV": {"r²SCAN+rVV10": 0.08}}, {"quantity": "desorption energy of what leaves", "definition": "The energy of the products apart less that of the path's end. It includes the surface's relaxation afterwards, and no barrier to it was searched for. In r²SCAN+rVV10 its surface after the step lies 0.22 eV above the lowest product found, so a better way to the gas may need up to that much less.", "eV": {"r²SCAN+rVV10": 1.81, "HSE06-D3(BJ)": 1.68, "rev-vdW-DF2": 1.55, "RPBE": 0.65, "ωB97M-V on a cluster": 1.74}, "agreement": "The slab's 3 methods with dispersion agree on the sign, and span 0.26 eV, or 14% of r²SCAN+rVV10's value. RPBE, without dispersion, has the same sign as r²SCAN+rVV10.", "zero_point_term_to_add_eV": {"r²SCAN+rVV10": -0.07}}], "rate_constants": {"about": "log₁₀ of rates in s⁻¹ over one saddle at one site, by harmonic transition-state theory. Each takes its method's energies, and r²SCAN+rVV10's quantum vibrations of the atoms that the zero-point terms cover, with those under 50 cm⁻¹ raised to that. The spread is that of the methods with dispersion. It isn't the whole error, since tunnelling, other paths, anharmonic motion and the other atoms' entropy are left out. None is given where a barrier is too low for the theory, or from a molecule that the method binds by under 3kT. They haven't been checked against measurements, and aren't rates of growth or etching.", "tables": [{"of": "From the gas over saddle 2. It's for a free site and an ideal gas at 1 Torr, and holds while adsorbed molecules mostly desorb again. None is given where they would mostly fill the site. The products lie above this saddle, so the whole step can be far slower. In RPBE and ωB97M-V on a cluster another of the path's rises is larger, so there the step can be slower than this.", "rates": [{"celsius": 250, "log10_per_second": {"r²SCAN+rVV10": 2.6, "HSE06-D3(BJ)": 2.7, "rev-vdW-DF2": 3.2, "RPBE": 3.2, "ωB97M-V on a cluster": 2.2}, "spread_in_decades": 1.0}, {"celsius": 600, "log10_per_second": {"r²SCAN+rVV10": 2.6, "HSE06-D3(BJ)": 2.7, "rev-vdW-DF2": 2.9, "RPBE": 3.0, "ωB97M-V on a cluster": 2.4}, "spread_in_decades": 0.5}]}, {"of": "From the adsorbed complex over saddle 2. The molecule can desorb instead, so this doesn't rank gases by how readily they react. The products lie above this saddle, so the whole step can be far slower. In RPBE and ωB97M-V on a cluster another of the path's rises is larger, so there the step can be slower than this.", "rates": [{"celsius": 25, "log10_per_second": {"r²SCAN+rVV10": -2.1, "HSE06-D3(BJ)": -0.2, "rev-vdW-DF2": 0.0, "RPBE": 6.1, "ωB97M-V on a cluster": -0.4}, "spread_in_decades": 2.1}, {"celsius": 250, "log10_per_second": {"r²SCAN+rVV10": 4.9, "HSE06-D3(BJ)": 6.0, "rev-vdW-DF2": 6.1, "RPBE": 9.6, "ωB97M-V on a cluster": 5.9}, "spread_in_decades": 1.2}, {"celsius": 600, "log10_per_second": {"r²SCAN+rVV10": 8.7, "HSE06-D3(BJ)": 9.3, "rev-vdW-DF2": 9.4, "RPBE": 11.4, "ωB97M-V on a cluster": 9.2}, "spread_in_decades": 0.7}]}, {"of": "Backwards from intermediate 4 over saddle 2. The molecule can desorb instead, so this doesn't rank gases by how readily they react. In RPBE another of the path's rises is larger, so there the step can be slower than this.", "rates": [{"celsius": 25, "log10_per_second": {"r²SCAN+rVV10": 3.9, "HSE06-D3(BJ)": 3.3, "rev-vdW-DF2": 3.3, "RPBE": 2.2, "ωB97M-V on a cluster": 4.4}, "spread_in_decades": 1.1}, {"celsius": 250, "log10_per_second": {"r²SCAN+rVV10": 7.7, "HSE06-D3(BJ)": 7.3, "rev-vdW-DF2": 7.3, "RPBE": 6.7, "ωB97M-V on a cluster": 8.0}, "spread_in_decades": 0.7}, {"celsius": 600, "log10_per_second": {"r²SCAN+rVV10": 9.7, "HSE06-D3(BJ)": 9.5, "rev-vdW-DF2": 9.5, "RPBE": 9.1, "ωB97M-V on a cluster": 9.9}, "spread_in_decades": 0.4}]}]}, "notes": ["Where two minima follow each other on the path, the saddle between them wasn't located. They can differ in conformation or in bonding.", "The first search's path had its top at -0.11 eV from the reactants apart in r²SCAN+rVV10, and a saddle at which none of the step's bonds was clearly changing. So the search was repeated from another seed. That gave a path whose saddles and end reach +0.03 eV, and whose reaction energy, with any further reactions, is +1.36 eV. It was less sound or not clearly better, so this record gives the first. The first's reaction energy is +1.47 eV."], "states": {"about": "All of these are r²SCAN+rVV10's, unless a key names another method. An atom's number is its place in the cell, and a bonded neighbour is any atom within about 1.3 times the sum of the covalent radii, which at a saddle can be a mere contact. Energies count from the surface before the step, with any arriving gas far away. An imaginary wavenumber is from DFT's curvature along a direction that the optimiser's model gave, so its size is roughly a lower limit. Stiff vibrations are the harmonic ones above 1300 cm⁻¹, of the atoms around the reacting bonds alone. A slab's gap and edges are those of the whole thin slab at its k-points, surface states and underside included, so they aren't the material's own. Where a molecule has no bound empty level, its LUMO is a state of its box. The dipole is the whole cell's, and is positive where its positive end is on top. Bader's charges are from VASP's smooth valence density, in basins that critic2 found, and in tests lay up to 0.23 e from those of our DFT code (about 6% of Si's, and 10% of H's). ", "in_order": [{"state": "the surface before the step", "is": "a minimum", "lengths_Å": {"Sn81–O78": 1.97, "Sn81–O57": 2.27, "Sn81–O85": 2.21}, "stiff_vibrations_per_cm": [3478, 3690], "bonded_neighbours_Å": {"O57": "H115 0.97, Si53 1.68, Sn81 2.27", "O78": "Si54 1.60, Sn81 1.97", "Sn81": "F111 1.91, F112 1.92, F114 1.97, O78 1.97, O85 2.21, O57 2.27", "O85": "H113 0.98, Si61 1.68, Sn81 2.21"}, "bader_charges_e": {"O57": -1.46, "O78": -1.49, "Sn81": 2.71, "O85": -1.45}, "gap_eV": {"r²SCAN+rVV10": 5.62, "HSE06-D3(BJ)": 6.84}, "band_edges_from_the_vacuum_eV": {"r²SCAN+rVV10": {"highest_filled": -8.69, "lowest_empty": -3.07}, "HSE06-D3(BJ)": {"highest_filled": -9.62, "lowest_empty": -2.78}}, "dipole_e_Å": -0.77, "angles_deg": {"Sn81–O78–Si54": 149}}, {"state": "the arriving gas", "is": "a molecule of H₂O", "lengths_Å": {"O116–H117": 0.96}, "stiff_vibrations_per_cm": [1629, 3778, 3882], "bonded_neighbours_Å": {"O116": "H117 0.96, H118 0.96", "H117": "O116 0.96"}, "bader_charges_e": {"O116": -1.25, "H117": 0.62}, "homo_lumo_gap_eV": {"r²SCAN+rVV10": 7.19, "HSE06-D3(BJ)": 7.95}}, {"state": "the adsorbed complex", "is": "a minimum off the path, the lowest that was found with the gas whole, which may lie at another site", "energy_eV": -1.05, "lengths_Å": {"O116–H117": 0.99, "O116–Sn81": 2.16, "H117–O86": 1.78}, "stiff_vibrations_per_cm": [1467, 1648, 2773, 3346, 3419, 3524], "bonded_neighbours_Å": {"Sn81": "F112 1.90, F114 1.98, F111 1.99, O78 1.96, O116 2.16, O85 2.23", "O86": "Si62 1.63, Si82 1.65", "O116": "H118 0.98, H117 0.99, Sn81 2.16", "H117": "O116 0.99"}, "bader_charges_e": {"Sn81": 2.72, "O86": -1.62, "O116": -1.35, "H117": 0.71, "sum over the atoms from the gas": 0.07}, "gap_eV": {"r²SCAN+rVV10": 5.43, "HSE06-D3(BJ)": 6.63}, "dipole_e_Å": -0.44}, {"state": "the path's start", "is": "a minimum", "energy_eV": -0.59, "lengths_Å": {"Sn81–O116": 3.65, "O78–H117": 3.34, "O116–H117": 0.97, "Sn81–O78": 1.96, "Sn81–O57": 2.21, "Sn81–O85": 2.21}}, {"state": "saddle 1", "is": "a saddle", "energy_eV": -0.49, "lengths_Å": {"Sn81–O116": 3.06, "O78–H117": 3.46, "O116–H117": 0.97, "Sn81–O78": 1.96, "Sn81–O57": 2.23, "Sn81–O85": 2.23}, "angles_deg": {"H117–O116–Sn81": 93, "O78–Sn81–O116": 74, "O57–Sn81–O116": 136, "O85–Sn81–O116": 128, "O116–H117–O78": 62, "Sn81–O78–H117": 67}, "stiff_vibrations_per_cm": [1566, 3566, 3680, 3695, 3800], "bonded_neighbours_Å": {"O57": "H115 0.97, Si53 1.67, Sn81 2.23", "O78": "Si54 1.60, Sn81 1.96", "Sn81": "F111 1.93, F112 1.94, F114 1.95, O78 1.96, O57 2.23, O85 2.23", "O85": "H113 0.97, Si61 1.67, Sn81 2.23", "O116": "H118 0.96, H117 0.97", "H117": "O116 0.97"}, "bader_charges_e": {"O57": -1.45, "O78": -1.46, "Sn81": 2.71, "O85": -1.47, "O116": -1.33, "H117": 0.7}, "gap_eV": {"r²SCAN+rVV10": 5.74, "HSE06-D3(BJ)": 6.95}, "dipole_e_Å": -0.33}, {"state": "intermediate 1", "is": "a minimum", "energy_eV": -0.56, "lengths_Å": {"Sn81–O116": 2.35, "O78–H117": 3.2, "O116–H117": 0.99, "Sn81–O78": 1.96, "Sn81–O57": 2.37, "Sn81–O85": 2.28}}, {"state": "intermediate 2", "is": "a minimum", "energy_eV": -0.77, "lengths_Å": {"Sn81–O116": 2.17, "O78–H117": 2.99, "O116–H117": 0.99, "Sn81–O78": 2.2, "Sn81–O57": 3.51, "Sn81–O85": 1.98}, "other_bonds_since_the_reactants": "O78–H113 formed, and O85–H113 parted"}, {"state": "saddle 2", "is": "a saddle", "energy_eV": -0.11, "lengths_Å": {"Sn81–O116": 2.18, "O78–H117": 2.85, "O116–H117": 0.97, "Sn81–O78": 3.15, "Sn81–O57": 3.65, "Sn81–O85": 1.93}, "angles_deg": {"H117–O116–Sn81": 112, "O78–Sn81–O116": 57, "O57–Sn81–O116": 95, "O85–Sn81–O116": 114, "O116–H117–O78": 70, "Sn81–O78–H117": 53}, "stiff_vibrations_per_cm": [1623, 3258, 3478, 3624, 3714], "bonded_neighbours_Å": {"O57": "H115 0.97, Si53 1.63", "O78": "H113 0.99, Si54 1.62", "Sn81": "F111 1.92, F112 1.92, F114 1.95, O85 1.93, O116 2.18", "O85": "Si61 1.59, Sn81 1.93", "O116": "H117 0.97, H118 0.98, Sn81 2.18", "H117": "O116 0.97"}, "bader_charges_e": {"O57": -1.46, "O78": -1.51, "Sn81": 2.68, "O85": -1.47, "O116": -1.29, "H117": 0.7}, "gap_eV": {"r²SCAN+rVV10": 4.86, "HSE06-D3(BJ)": 6.09}, "dipole_e_Å": -0.17, "other_bonds_since_the_reactants": "O78–H113 formed, and O85–H113 parted"}, {"state": "intermediate 3", "is": "a minimum", "energy_eV": -0.42, "lengths_Å": {"Sn81–O116": 2.17, "O78–H117": 3.14, "O116–H117": 0.97, "Sn81–O78": 3.69, "Sn81–O57": 3.75, "Sn81–O85": 1.94}, "other_bonds_since_the_reactants": "O78–H113 formed, and O85–H113 parted"}, {"state": "intermediate 4", "is": "a minimum", "energy_eV": -0.61, "lengths_Å": {"Sn81–O116": 2.14, "O78–H117": 1.5, "O116–H117": 1.02, "Sn81–O78": 3.71, "Sn81–O57": 4.45, "Sn81–O85": 1.95}, "stiff_vibrations_per_cm": [1602, 2721, 3442, 3697, 3753], "bonded_neighbours_Å": {"O57": "H115 0.97, Si53 1.64", "O78": "H113 0.98, Si54 1.64", "Sn81": "F114 1.91, F112 1.93, F111 1.95, O85 1.95, O116 2.14", "O85": "Si61 1.62, Sn81 1.95", "O116": "H118 0.97, H117 1.02, Sn81 2.14", "H117": "O116 1.02"}, "bader_charges_e": {"O57": -1.49, "O78": -1.48, "Sn81": 2.67, "O85": -1.43, "O116": -1.33, "H117": 0.72}, "gap_eV": {"r²SCAN+rVV10": 4.95, "HSE06-D3(BJ)": 6.17}, "dipole_e_Å": -0.22, "other_bonds_since_the_reactants": "O78–H113 formed, and O85–H113 parted"}, {"state": "saddle 3", "is": "a saddle", "energy_eV": -0.14, "lengths_Å": {"Sn81–O116": 2.02, "O78–H117": 1.07, "O116–H117": 1.4, "Sn81–O78": 3.38, "Sn81–O57": 4.24, "Sn81–O85": 2.06}, "angles_deg": {"H117–O116–Sn81": 109, "O78–Sn81–O116": 45, "O57–Sn81–O116": 66, "O85–Sn81–O116": 88, "O116–H117–O78": 157, "Sn81–O78–H117": 49}, "imaginary_wavenumber_per_cm": 687, "stiff_vibrations_per_cm": [1341, 1696, 2190, 3767, 3774], "bonded_neighbours_Å": {"O57": "H115 0.96, Si53 1.62", "O78": "H117 1.07, H113 1.21, Si54 1.64", "Sn81": "F114 1.91, F112 1.93, F111 1.95, O116 2.02, O85 2.06", "O85": "H113 1.22, Si61 1.66, Sn81 2.06", "O116": "H118 0.97, Sn81 2.02", "H117": "O78 1.07"}, "bader_charges_e": {"O57": -1.48, "O78": -1.49, "Sn81": 2.66, "O85": -1.44, "O116": -1.27, "H117": 0.7}, "gap_eV": {"r²SCAN+rVV10": 4.96, "HSE06-D3(BJ)": 6.2}, "dipole_e_Å": -0.25, "other_bonds_since_the_reactants": "O78–H113 formed, and O85–H113 parted"}, {"state": "the path's end", "is": "a minimum", "energy_eV": -0.34, "lengths_Å": {"Sn81–O116": 1.98, "O78–H117": 0.98, "O116–H117": 1.92, "Sn81–O78": 3.56, "Sn81–O57": 4.11, "Sn81–O85": 2.14}, "stiff_vibrations_per_cm": [1371, 2893, 3551, 3629, 3764], "bonded_neighbours_Å": {"O57": "H115 0.97, Si53 1.62", "O78": "H117 0.98, Si54 1.64", "Sn81": "F114 1.92, F112 1.93, F111 1.93, O116 1.98, O85 2.14", "O85": "H113 1.01, Si61 1.67, Sn81 2.14", "O116": "H118 0.97, Sn81 1.98", "H117": "O78 0.98"}, "bader_charges_e": {"O57": -1.5, "O78": -1.47, "Sn81": 2.65, "O85": -1.48, "O116": -1.25, "H117": 0.68}, "gap_eV": {"r²SCAN+rVV10": 4.68, "HSE06-D3(BJ)": 5.92}, "dipole_e_Å": -0.13}, {"state": "the surface after the step", "is": "a minimum", "lengths_Å": {"O78–H117": 0.97}, "stiff_vibrations_per_cm": [3495, 3633, 3698], "bonded_neighbours_Å": {"O57": "H115 0.97, Si53 1.61", "O78": "H117 0.97, Si54 1.64", "O85": "H113 0.98, Si61 1.62", "H117": "O78 0.97"}, "bader_charges_e": {"O57": -1.5, "O78": -1.46, "O85": -1.49, "H117": 0.66}, "gap_eV": {"r²SCAN+rVV10": 6.34, "HSE06-D3(BJ)": 7.25}, "band_edges_from_the_vacuum_eV": {"r²SCAN+rVV10": {"highest_filled": -7.59, "lowest_empty": -1.25}, "HSE06-D3(BJ)": {"highest_filled": -8.52, "lowest_empty": -1.27}}, "dipole_e_Å": 0.35}, {"state": "the leaving gas", "is": "a molecule of SnHOF₃", "lengths_Å": {"Sn81–O116": 1.93}, "stiff_vibrations_per_cm": [3798], "bonded_neighbours_Å": {"Sn81": "F112 1.89, F111 1.90, F114 1.90, O116 1.93", "O116": "H118 0.96, Sn81 1.93"}, "bader_charges_e": {"Sn81": 2.59, "O116": -1.2}, "homo_lumo_gap_eV": {"r²SCAN+rVV10": 5.2, "HSE06-D3(BJ)": 6.51}}]}, "structures": {"about": "Positions in Å of the reacting groups and the atoms that hold them, with the vacuum along +z. The minima and saddles are r²SCAN+rVV10's. The slab is periodic in its plane, so two bonded atoms may be printed a cell apart.", "the path's start": "Si53 6.40 9.91 11.30; Si54 2.60 13.15 11.39; O57 5.47 11.26 11.66; Si61 7.56 14.24 11.79; O78 3.79 13.27 12.44; Sn81 5.00 12.23 13.58; O85 6.53 13.71 13.00; F111 6.50 11.38 14.41; F112 4.73 13.40 15.12; H113 6.78 14.07 13.87; F114 3.88 10.68 13.97; H115 5.14 11.78 10.91; O116 2.07 13.14 15.56; H117 1.93 12.33 15.05; H118 3.03 13.28 15.61", "saddle 1": "Si53 6.46 9.94 11.31; Si54 2.66 13.17 11.41; O57 5.48 11.25 11.67; Si61 7.59 14.17 11.79; O78 3.92 13.35 12.38; Sn81 4.95 12.22 13.60; O85 6.63 13.56 13.02; F111 6.32 11.08 14.35; F112 5.04 13.39 15.15; H113 6.79 13.98 13.88; F114 3.73 10.72 13.92; H115 5.24 11.83 10.93; O116 2.37 12.96 15.07; H117 2.00 12.07 14.96; H118 3.04 12.95 15.77", "saddle 2": "Si53 6.27 10.02 11.25; Si54 2.48 13.08 11.27; O57 5.31 11.34 11.29; Si61 7.35 14.13 11.84; O78 3.58 12.91 12.44; Sn81 5.87 12.76 14.60; O85 6.30 13.53 12.88; F111 7.53 12.15 15.32; F112 5.79 14.33 15.71; H113 4.28 12.26 12.17; F114 5.23 10.97 14.20; H115 5.68 12.08 10.77; O116 3.75 12.85 15.11; H117 3.43 13.77 15.15; H118 3.21 12.40 14.42", "saddle 3": "Si53 6.30 9.80 11.28; Si54 2.63 13.08 11.27; O57 5.11 10.84 11.67; Si61 7.35 14.06 11.82; O78 3.84 13.28 12.36; Sn81 6.12 13.45 14.85; O85 6.19 13.39 12.79; F111 8.05 13.74 14.82; F112 5.80 15.31 15.26; H113 5.05 13.29 12.37; F114 6.33 12.09 16.18; H115 4.21 10.50 11.56; O116 4.16 13.00 14.75; H117 3.74 13.10 13.41; H118 3.96 12.15 15.17", "the path's end": "Si53 6.32 9.79 11.29; Si54 2.57 13.04 11.25; O57 5.14 10.81 11.68; Si61 7.42 14.05 11.77; O78 3.73 13.17 12.40; Sn81 6.25 13.10 14.91; O85 6.30 13.32 12.78; F111 8.18 13.01 14.79; F112 5.84 14.98 15.00; H113 5.36 13.25 12.42; F114 6.15 12.67 16.78; H115 4.99 10.91 12.63; O116 4.87 11.78 14.39; H117 3.63 12.62 13.20; H118 4.55 11.28 15.16"}, "notes_on_the_results": {"doubts": ["The path's start lies 0.46 eV above the adsorbed complex. No path up to it was converged, so a higher saddle may lie there.", "By intermediate 2, O85–H113 parted too. The equation doesn't show that, and the energies include it.", "At saddle 2 none of the step's own bonds is clearly forming or breaking: each is either well beyond a bond's length or little changed by the unstable mode, in which F111 moves most. So it's either a very loose saddle or that of another motion on the way, such as a group's turning. Values that rest on it are this path's, and a better path may lie lower."]}, "run_times": ["search for the lowest product with the learned potential PET-MAD and D3(BJ), 5 runs (113 to 118 atoms): 229 to 759 s each on 16 vCPUs (AMD EPYC, Intel Xeon).", "relaxations with the learned potential PET-MAD and D3(BJ) (115 atoms): 747 s on 8 vCPUs (AMD EPYC).", "search for the step's paths with the learned potential PET-MAD and D3(BJ), 2 runs (118 atoms): 3,472 to 8,168 s each on 16 vCPUs (AMD EPYC, Intel Xeon).", "starts for a second search with the learned potential PET-MAD and D3(BJ), 2 runs (118 atoms): 205 to 506 s each on 8 vCPUs (AMD EPYC, Intel Xeon).", "searches for saddles and their ends with a learned potential, and not DFT, 2 runs (118 atoms): 217 to 260 s each on one shared H100.", "single points on a second search's paths with the learned potential PET-MAD and D3(BJ), 2 runs (118 atoms): 260 to 354 s each on 4 vCPUs (AMD EPYC).", "first guesses at the step's saddles with the learned potential PET-MAD and D3(BJ) (118 atoms): 378 s on 16 vCPUs (AMD EPYC).", "relaxations with a learned potential, and not DFT (112 atoms): 46 s on one shared H100.", "checks of the proposed structures with the learned potential PET-MAD and D3(BJ) (118 atoms): 43 s on 8 vCPUs (AMD EPYC).", "single points of a molecule or a capped cluster in HSE06-D3(BJ), ωB97M-V, r²SCAN+rVV10, in a triple-zeta basis, in PySCF, 7 runs (21 to 24 atoms): 180 to 304 s each on 16 vCPUs (AMD EPYC, Intel Xeon).", "single points of a molecule or a capped cluster in HSE06-D3(BJ), ωB97M-V, r²SCAN+rVV10, in a triple-zeta basis, in PySCF, 3 runs (3 to 18 atoms): 12 to 105 s each on 8 vCPUs (AMD EPYC)."]}